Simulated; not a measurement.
{"formula": "MgZn3O4", "space_group": "Pmn2_1", "property": "spontaneous polarisation and its reversal", "method": {"name": "r²SCAN, by the Berry phase along a path from a relaxed non-polar structure, at 0 K", "program": "The DFT code, with our own scripts for that structure, the path, the branch and the barrier", "known_error": "In our tests on 22 ferroelectric phases, the polarisation at 0 K was typically 28% from the one measured at finite temperature and usually too high, by half or more in all five with barriers under 5 meV per atom. At worst it was 6.6 times the measured one in SrBi₂Ta₂O₉ and 3.5 times in Sn₂P₂S₆, or 1.9 and 2.3 times other published values, which we took up only after seeing those misses. No measurement tests the barrier or the field."}, "notes": ["The polarisation is the change from the reference, a non-polar structure halfway to the reversed crystal, on the one branch that the Berry phase follows over 7 points of a path from there to the crystal, which are interpolated and not relaxed. It is the charge that this route carries, and one that moves other atoms, or turns whole molecules, can give another size or the opposite sign.", "The reference was relaxed with its symmetry held, and is given with its own axes, origin and order of sites.", "The shifts of the crystal's sites run from the reference to the crystal, and are measured from the mean of the O atoms.", "The ideal field comes from the path's steepest slope of the energy against the polarisation, with the whole crystal turning over at once. Real crystals switch at far lower fields, by moving the walls between domains, if they don't break down first.", "Of two possible references that were found, DFT was given only the one that a learned potential, PET-OMat, chose after relaxing each itself. No value here is the potential's.", "The remaining notes are on the crystal's structure and ground state.", "The gap of an oxide of Zn, Cd, In or tetravalent Sn in r²SCAN is often half the real one."], "caution": "Some of these results are doubtful; see the notes after them.", "structure": {"cell": {"a": 6.487, "b": 5.616, "c": 5.185}, "sites": [["Mg", "2a", 0, 0.166, 0], ["Zn", "2a", 0, 0.8308, 0.4998], ["Zn", "4b", 0.2499, 0.3342, 0.5001], ["O", "2a", 0, 0.1658, 0.6193], ["O", "2a", 0, 0.8339, 0.1174], ["O", "4b", 0.2486, 0.3325, 0.1177]], "relaxed_in": "r²SCAN", "starting_structure": "a calculated one from the Alexandria database"}, "values": {"spontaneous_polarisation_μC_per_cm2": 82.9, "switching_barrier_upper_bound_meV_per_atom": 40.7, "polar_well_depth_upper_bound_meV_per_atom": 36.4, "ideal_switching_field_upper_bound_MV_per_cm": 20.2, "its_components_along_the_axes_μC_per_cm2": {"c": -82.9}, "quanta_between_branches_μC_per_cm2": {"c": 44.0}, "shifts_along_the_polarisation_Å": {"Mg": 0.61, "Zn1": 0.61, "Zn2": 0.61, "O1": -0.01, "O2": 0.0, "O3": 0.0}, "reference_band_gap_eV": 1.76, "reference_energy_above_the_crystal_meV_per_atom": 36.4, "reference_structure": {"space_group": "Pmmn", "origin_choice": 2, "cell": {"a": 4.365, "b": 6.893, "c": 5.968}, "sites": [["Mg", "2a", 0.25, 0.25, 0.1654], ["Zn", "2b", 0.25, 0.75, 0.1706], ["Zn", "4e", 0.25, 0.0005, 0.6655], ["O", "2a", 0.25, 0.25, 0.833], ["O", "2b", 0.25, 0.75, 0.8347], ["O", "4e", 0.25, 0.0015, 0.3327]]}}, "ground_state": {"method": "r²SCAN", "program": "dft", "energy_above_hull_meV_per_atom": 24, "magnetic_order": "none"}, "notes_on_the_results": {"notes": ["The path has a hump, 63% of the way from the crystal to the reference. It may be far smaller or absent on a better path, and another route could be easier. Without the hump, the barrier would be the reference's own height.", "The path has a gap at every point that was calculated."]}, "run_times": {"this_property": ["The learned potential PET-OMat, screening of polarisation-switching paths (16 atoms, 2 paths): 12 s on 4 vCPUs (Intel Xeon).", "r²SCAN relaxation, 2 runs (16 atoms, 48 k-points): 8 s (2 steps) and 50 s (12 steps) on 4 vCPUs (AMD EPYC).", "r²SCAN single point (16 atoms, 210 k-points): 20 s on 4 vCPUs (AMD EPYC).", "r²SCAN single point with band energies (16 atoms, 48 k-points, bands at 88 k-points): 9 s on 16 vCPUs (Intel Xeon).", "r²SCAN single point with band energies (16 atoms, 48 k-points, bands at 25 k-points): 15 s on 4 vCPUs (Intel Xeon).", "r²SCAN single point with Berry-phase polarisation, 7 runs (16 atoms, 240 k-points): 38 to 55 s each on 4 vCPUs (AMD EPYC), summing to 6.0 min.", "Together these used 33 vCPU-minutes."]}}